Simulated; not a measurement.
{"formula": "Pu2CuSi2", "space_group": "C2/m", "property": "orbital make-up of the electronic states", "method": {"name": "r²SCAN, with Löwdin's projections of the states", "program": "our DFT code", "known_error": "In our tests on 61 crystals, our DFT code and VASP agreed within 0.05 eV on a centre and 1 point on a share nine times in ten, but another choice of orbitals often changes a share by 10 to 60% of itself, and typically moves a centre by 0.1 eV, or by 0.3 for an early metal's d and 0.7 for a metal's p."}, "notes": ["Our DFT code projects the states on free atoms' orbitals, made orthogonal by Löwdin's method, and our own script averages over energy, so counts and shares are approximate.", "A shell's centre is the mean energy of the middle 80% of its filled states, over all its element's atoms, and its marks are the means around their 10% and 90% points. Its count includes its share of the bonds, so a formally empty shell has one too.", "Energies are from the Fermi level, and states are counted down to −12 eV, or −17 for Pu 6d and Si 3p. A shell may have gaps between its marks, so its centre is a mean and needn't be a level. Weight in a distant band can pull a mark far out, and the centre too.", "In reality the 5f states of Pu are much changed by spin–orbit coupling and by correlation, which are left out, so their figures are only a rough guide.", "Densities of states are of both spins, and are converged to about 5%, except beside narrow peaks and in dips. Those at the Fermi level are averaged over about 0.1 eV, so beside a steep edge they take in its tail.", "The rest of the states lies in shells that aren't named, such as most elements' outer s, or in no orbital, as between the atoms. Most metals' empty p shells aren't projected on, so their neighbours' counts and shares take in part of that weight.", "The d shell of Pu is wide enough to take in part of the neighbours' states, so its weight in the filled states and at the Fermi level can be too high.", "The remaining notes are on the crystal's structure and ground state.", "A partly filled 5f shell has several states in r²SCAN, and a calculation can end in one that is up to 0.1 eV per atom above the lowest, with another gap and another ranking of the magnetic orders. In our tests, r²SCAN's volumes for metals with moments on plutonium ran from 6% too small to 10% too large.", "The ground state's moments on plutonium are the spins alone, without the orbital moments that spin–orbit coupling brings. The real moments on plutonium, and their order, may be quite different, and in many such metals they vanish.", "DFT can miss strong correlation in the 5f bands of plutonium, so the real states at the Fermi level may be quite different.", "r²SCAN can give a metal moments that are too large, or that the real one lacks, and can choose the wrong order."], "values": {"filled_shells": {"Pu 6d": {"electrons_per_atom": 2.5, "centre_eV": -2.88, "lower_mark_eV": -7.9, "upper_mark_eV": -0.6}, "Pu 5f": {"electrons_per_atom": 5.3, "centre_eV": -1.14, "lower_mark_eV": -2.0, "upper_mark_eV": -0.3}, "Cu 3d": {"electrons_per_atom": 9.6, "centre_eV": -3.53, "lower_mark_eV": -4.3, "upper_mark_eV": -2.4}, "Si 3p": {"electrons_per_atom": 2.7, "centre_eV": -2.71, "lower_mark_eV": -5.5, "upper_mark_eV": -0.8}}, "states_at_the_fermi_level_per_eV_per_atom": 0.69, "mean_states_per_eV_per_atom_in_ranges_from_the_fermi_level": {"−1.5 to 0 eV": 1.56, "−0.3 to 0 eV": 0.98, "0 to 0.3 eV": 1.21, "0 to 1.5 eV": 0.89}, "shares_at_the_fermi_level_percent": {"Pu 5f": 71, "Pu 6d": 15, "Si 3p": 9, "Cu 3d": 2, "the rest": 3}, "states_at_the_fermi_level_per_eV_per_atom_of_its_element": {"Pu 6d": 0.26, "Pu 5f": 1.22, "Cu 3d": 0.063, "Si 3p": 0.15}}, "structure": {"cell": {"a": 10.4, "b": 4.264, "c": 10.092, "beta": 118.89}, "sites": [["Pu", "4i", -0.0007, 0, 0.1748], ["Pu", "4i", 0.1885, 0, 0.5919], ["Cu", "4i", 0.2761, 0, 0.1369], ["Si", "4i", 0.3593, 0, 0.9374], ["Si", "4i", 0.4995, 0, 0.6208]], "relaxed_in": "r²SCAN", "starting_structure": "a calculated one from the Alexandria database"}, "ground_state": {"method": "r²SCAN", "program": "our DFT code", "energy_above_hull_meV_per_atom": 8, "magnetic_order": "ferromagnetic"}, "notes_on_the_results": {"notes": ["Within 1.5 eV of the Fermi level the density of states, per eV and atom and averaged over about 0.1 eV, is highest (2.55) at −1.35 eV. It stays above half of that from −1.78 to −0.63 eV, which reaches beyond those 1.5 eV. Within 1.5 eV of the Fermi level it is lowest (0.55) at +1.30 eV.", "The remaining notes are on the crystal's structure and ground state.", "Spin–orbit coupling takes the ground state's density of states at the Fermi level from 0.69 to 0.83 per eV per atom."]}, "run_times": {"this_property": ["Our DFT code, r²SCAN single point with density of states (10 atoms, 9×9×9 k-mesh, 17×17×17 k-mesh for the density of states, spin-polarised): 19 min on 16 vCPUs (Intel Xeon)."]}}